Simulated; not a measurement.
{"formula": "Ti0.625Hf0.375O2", "space_group": "Pbca", "property": "random alloy", "of": {"alloy": "Ti1-xHfxO2", "x": 0.375}, "method": {"name": "r²SCAN on a special quasirandom cell of 120 atoms, at 0 K and without the entropy of mixing; the gap is HSE06's without spin–orbit coupling, self-consistent on one k-point, plus what a dense mesh adds in the end members, and with degenerate band edges averaged", "program": "The DFT code, and icet 4.0 for the arrangement", "known_error": "In our tests on 35 oxides of early transition metals to which it gave over 4 eV, HSE06's gap was always wider than the measured one, mostly an edge of absorption, by 1.0 eV on average; in 15 alloys, mostly of tetrahedral semiconductors, its bowing was 0.2 eV off on average."}, "notes": ["A point with no name holds a band edge of an end member, and in the alloy may lie on a valley's slope.", "The distances are means over each shared site's 6 nearest atoms.", "The formation energy is relative to ω-Ti (lower in r²SCAN than its usual form), hcp Hf and O₂ molecules.", "The TiO₂ on the hull lies 14 meV per atom below its usual form, which is in space group P4_2/mnm (COD 9001681).", "Coordinates of k are in the reciprocal axes of the conventional cell."], "values": {"band_gap_eV": 4.21, "band_gap_with_spin_orbit_eV": 4.21, "gap_type": "direct", "valence_top_at": "Γ", "conduction_bottom_at": "Γ", "gaps_to_the_conduction_edge_at_other_points_eV": {"near k = (0.32, 0.04, 0)": 4.37}, "bowing_at_this_x_eV": 2.04, "end_members_gaps_in_this_structure_eV": {"TiO2": 3.87, "HfO2": 6.04}, "mixing_energy_meV_per_atom": 19.8, "interaction_parameter_eV_per_shared_site": 0.253, "formation_energy_eV_per_atom": -3.465, "density_g_per_cm3": 6.16, "volume_Å3_per_atom": 11.58, "volume_above_vegards_law_percent": 0.2, "mean_nearest_neighbour_distances_Å": {"Ti–O": 1.98, "Hf–O": 2.07}}, "structure": {"cell": {"a": 5.284, "b": 9.452, "c": 5.566}, "sites": [[{"Ti": 0.625, "Hf": 0.375}, "8c", 0.1411, 0.1294, 0.0944], ["O", "8c", 0.0318, 0.7309, 0.1145], ["O", "8c", 0.1785, 0.5116, 0.3492]], "relaxed_in": "r²SCAN", "starting_structure": "one between the relaxed TiO2 and HfO2, both begun in the structure of TiO2, which is a measured one from the Crystallography Open Database"}, "ground_state": {"method": "r²SCAN", "program": "dft", "energy_above_hull_meV_per_atom": 39}, "notes_on_the_results": {"notes": ["Among measured and predicted phases the hull is of TiO2 (I4_1/amd) and HfO2 (P2_1/c), and lies 19 meV per atom below the end members in this structure, from which the mixing energy is taken.", "The structure is the supercell's average, in TiO2's symmetry, and the atoms lie up to 0.20 Å from its sites. A learned potential took the relaxation's first steps, and DFT finished it."]}, "run_times": {"this_property": ["r²SCAN single point, 2 runs (24 atoms): 13 s (150 k-points) and 14 s (36 k-points, spin-polarised) on 4 vCPUs (AMD EPYC).", "r²SCAN relaxation (24 atoms, 36 k-points, 6 steps): 9 s on 16 vCPUs (AMD EPYC).", "r²SCAN single point with band energies (24 atoms, 36 k-points, bands at 70 k-points): 9 s on 16 vCPUs (AMD EPYC).", "r²SCAN single point with band energies (24 atoms, 36 k-points, bands at 4 k-points): 7 s on 4 vCPUs (AMD EPYC).", "The learned potential PET-MAD, first guess at the structure, which DFT may not use (24 atoms): 14 s on 4 vCPUs (AMD EPYC).", "r²SCAN single point, 4 runs (24 atoms): from 15 s (40 k-points) to 32 s (36 k-points, spin-polarised) on 4 vCPUs, summing to 1.7 min.", "r²SCAN relaxation, 2 runs: 12 s (24 atoms, 36 k-points, 5 steps) and 95 s (120 atoms, 2×2×2 k-mesh, 6 steps) on 16 vCPUs (Intel Xeon).", "r²SCAN single point with band energies, 2 runs: 25 s (120 atoms, 1 k-point, bands at 3 k-points) and 27 s (24 atoms, 36 k-points, bands at 72 k-points) on 16 vCPUs (Intel Xeon).", "r²SCAN single point with band energies, 3 runs (24 atoms): from 7 s (5 k-points, bands at 2 k-points) to 21 s (36 k-points, bands at 4 k-points) on 4 vCPUs, summing to 39 s.", "The learned potential PET-MAD, relaxations of the shaken end members, with the choice of their supercell (120 atoms): 39 s on 4 vCPUs (Intel Xeon).", "HSE06 single point with band energies, 4 runs (24 atoms, bands at 2 k-points): from 21 s to 56 s (both of those: 5 k-points) on 16 vCPUs, summing to 2.2 min.", "icet and the learned potential PET-MAD, search for a special quasirandom structure, and its relaxation to start DFT from (120 atoms): 52 s on 4 vCPUs (Intel Xeon).", "r²SCAN+SOC single point with band energies, 2 runs (24 atoms, 5 k-points, bands at 2 k-points): 16 to 32 s each on 4 vCPUs.", "HSE06 single point with unfolded bands (120 atoms, 1 k-point, bands at 2 k-points): 39 min on 16 vCPUs (Intel Xeon).", "Together these used 12 vCPU-hours.", "Its runs, timed or not, include those on its pure end members."]}}